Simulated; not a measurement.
{"formula": "Ca4GeBi", "space_group": "C2/c", "property": "band gap", "method": {"name": "HSE06, without phonons or spin–orbit coupling", "program": "dft", "known_error": "In our tests HSE06 closed several narrow gaps, of up to 0.3 eV, and an optical one of 0.75 eV. A zero can also be false where the real crystal has a lower symmetry."}, "caution": "The crystal's structure or ground state is in some doubt; see the notes after the results.", "values": {"band_gap_eV": 0.0}, "structure": {"cell": {"a": 9.634, "b": 13.833, "c": 6.85, "beta": 121.75}, "sites": [["Ca", "8f", 0.1146, 0.1733, 0.0937], ["Ca", "8f", 0.2107, 0.4363, 0.2897], ["Ge", "4e", 0, 0.9988, 0.25], ["Bi", "4e", 0, 0.6362, 0.25]], "relaxed_in": "r²SCAN", "starting_structure": "a calculated one from the Alexandria database"}, "ground_state": {"method": "r²SCAN", "program": "dft", "energy_above_hull_meV_per_atom": 98, "band_gap_eV": 0.0, "band_gap_with_spin_orbit_eV": 0.0, "magnetic_order": "ferromagnetic"}, "notes_on_the_results": {"notes": ["Neither spin has a gap at the Fermi level in HSE06.", "The remaining notes are on the crystal's structure and ground state.", "DFT often gives a metal weak moments that the real one lacks, so this one's may not be real."]}, "run_times": {"this_property": ["HSE06 single point with band energies (12 atoms, 40 k-points, bands at 7 k-points, spin-polarised): 1.9 min on 16 vCPUs (Intel Xeon)."]}}